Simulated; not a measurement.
{"formula": "ScTi2Se4", "space_group": "C2/m", "property": "magnetic ground state among collinear orders", "method": {"name": "r²SCAN", "program": "dft", "known_error": "On metals with no moment on V to Ni or in an f shell in our tests, it told rightly whether a magnet has a net moment or is an antiferromagnet in 4 of 7, gave moments to 7 of 18 that have no magnetic order, and made weak magnets' moments several times too large. Its competing phases and elements may have used any of our builds. Put on one zero, their energies agreed within 0.13 meV per atom in nine of ten, but about one magnetic run in fifty ended in another state."}, "notes": ["The moments are spins alone, and a site's is that within a sphere whose radius is about 0.4 of its atom's shortest bond.", "A label such as Se1 counts that element's sites, in the structure's order.", "Without a U, r²SCAN can turn an insulating sulfide or selenide with moments into a metal, as r²SCAN did GaV₄S₈ in our tests, though most such metals had no gap in HSE06 either.", "r²SCAN can give a metal moments that are too large, or that the real one lacks, and can choose the wrong order."], "caution": "Some of these results are doubtful; see the notes after them.", "values": {"magnetic_order": "antiferromagnetic", "kind_of_order_is_decided_in_this_method": true, "net_moment_μB_per_formula_unit": 0.0, "site_moments_μB": {"Ti": [0.99, -0.99], "Se1": [0.04, -0.04]}, "list_of_orders": [{"order": "the ground state's order (spins opposed in none of the Ti–Ti pairs at 3.26 Å, all at 4.21 Å and none at 6.14 Å)", "energy_meV_per_magnetic_atom": -7.3}, {"order": "spins opposed in none of the Ti–Ti pairs at 3.26 Å, none at 4.21 Å and 1/3 at 6.14 Å", "energy_meV_per_magnetic_atom": -4.1}, {"order": "spins opposed in 1/4 of the Ti–Ti pairs at 3.26 Å, 1/4 at 4.21 Å and 5/6 at 6.14 Å", "energy_meV_per_magnetic_atom": -2.0}, {"order": "parallel spins", "energy_meV_per_magnetic_atom": 0}, {"order": "spins opposed in all of the Ti–Ti pairs at 3.26 Å, none at 4.21 Å and 2/3 at 6.14 Å (0.5 μB on Ti)", "energy_meV_per_magnetic_atom": 80}]}, "structure": {"cell": {"a": 13.939, "b": 3.698, "c": 6.466, "beta": 115.81}, "sites": [["Sc", "2a", 0, 0, 0], ["Ti", "4i", 0.2561, 0, 0.2948], ["Se", "4i", 0.1184, 0, 0.4578], ["Se", "4i", 0.3617, 0, 0.0204]], "relaxed_in": "r²SCAN", "starting_structure": "a calculated one from the Alexandria database"}, "ground_state": {"method": "r²SCAN", "program": "dft", "energy_above_hull_meV_per_atom": 18}, "notes_on_the_results": {"notes": ["By their coarse meshes of k-points, the list's energies can be several meV off.", "Spins are parallel out to 3.70 Å, and opposed in all of the Ti–Ti pairs at 4.17 Å. The spins form (001) layers 2.4 to 3.4 Å apart, two up and two down.", "This is the lowest state found from 14 collinear starts. The list's distances and energies, per Ti, are from rougher runs with fewer k-points, on the structure relaxed from parallel spins. With the two compared states relaxed and with the full k-points, this state lies 9.3 meV per Ti below parallel spins. The list leaves out further states, from +1.2 up."]}}